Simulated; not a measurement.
{"film": "amorphous Ga–Zn oxide (Ga:Zn = 1:2)", "defect": "an oxygen vacancy", "series": "Oxygen vacancies in amorphous Ga–Zn oxide (Ga:Zn = 1:2), from site to site", "method": "Plane-wave PAW DFT in our DFT code, at the one k-point (¼, ¼, ¼) and at the film's own fixed lattice. r²SCAN found the structures, with the middle of a smooth cutoff at 330 eV in the searches and then at 540 eV. HSE06, DD-PBE0 and HISS are single points at those structures, at 510 eV. DD-PBE0 has 1/ε∞ = 0.302 of exact exchange, by the film's calculated ε∞, and HISS is a double range-separated hybrid. An even number of electrons was relaxed without spin, and then tested for a lower magnetic state in r²SCAN, but in the hybrids only at saddles with a narrow gap. \"HSE06, relaxed\" is no single point, but has each structure converged again in HSE06. At each charge DFT relaxed starting structures about the site, and for a full shell that stayed there a learned potential proposed more. The lowest form at the site was taken, which needn't be the lowest in the cell. Where hops were searched, it then settled, step by step, into any lower minimum that it reaches with its electrons kept, either over less than 0.2 eV or, if that minimum is no hop away, by a way no higher than its lowest hop. Values are for the settled form unless they say otherwise. A vacancy lies at that O site of the perfect film which is left over when all O are matched to those by the least movement, so it can move while trapped electrons stay on some of the same metals. An ionised one often settles at another site, and its main level then includes that move. Annealing, which wasn't done, would let an ionised one find lower sites and the glass close up further about it, and so raise its levels. A formation energy has the Fermi level at the conduction edge, counts O from ½O₂ and H from ½H₂ at rest, and has Kumagai and Oba's correction for a charge's images. A level (q/q′) is the Fermi level at which those charges tie. Levels are counted from the same method's conduction edge in the perfect cell, with its atoms at rest, so a negative one is in the gap and a positive one in the band. That edge is at Γ, from a 2×2×2 mesh. Electrons that spread over more than a quarter of the atoms are the band's, and give no value. Atoms' shares and charges, lengths and harmonic wavenumbers are r²SCAN's. A free energy adds the ideal gas and three modes for each atom that comes or goes, and no other change in the film's vibrations or edges. To see whether the glass itself had relaxed, each full shell's form was undone, with any missing O put back in the best of up to 25 holes. A form one hop away wasn't, and may include such a gain. It's the end of one of the lowest few hops, and others may end lower. In, Ga and Zn count as bonded to O within 2.65, 2.35 and 2.5 Å, and to H within 2.45, 2.2 and 2.25. A bond to O is broken or made if it passes that by 0.15 Å on both sides. Coordinates are in Å from the O, the vacant site, the H or the middle of two H.", "film's_making": "The film is modelled by 7 cubic, periodic and stoichiometric cells of 156 atoms, with no surface and no hydrogen of their own. A learned potential cooled each from a melt, at 30 K/ps from 1,900 to 700 K, at no pressure. Most compositions were cooled more slowly, but those like this one then tend to crystallise. 1 more of this film's cells was dropped for beginning to crystallise. r²SCAN relaxed the cells to zero pressure, though a cube keeps a shear stress of about 1 GPa, and aged them: it put a vacancy (neutral, and +2) or a proton at each O, or a hydride beside each metal atom, relaxed, undid that and relaxed again, and kept any form that was over 0.04 eV lower with no O–O or metal–metal bond. A wider search can still find lower ones. A sputtered or ALD film isn't made so, and its structure may differ.", "known_errors": "At 34 sites r²SCAN's search was repeated with twice the effort and another seed. Of their 60 forms, 49 kept their energy within 0.05 eV. Seven came out lower, by up to 0.4 eV (about 30% of r²SCAN's gap), and four higher, by up to 0.75. Forms in five compositions were relaxed again in cells eight times as large, in r²SCAN at the lower cutoff and with no new search. Some bare vacancies then gave their electrons to the band, and fell by 0.4 to 1.5 eV (30% of r²SCAN's gap or more), so the small cell can hold forms that a film wouldn't. They were all three neutral ones whose filled level lay within 0.3 eV of the conduction edge, three of 13 from there to 0.7, and seven of nine at +1 within 0.6, but none of 13 deeper forms. With electrons kept at the defect, 39 levels moved by 0.05 eV (root mean square; 4% of that gap), and 81 formation energies by 0.06, but 20 others, in which more than five atoms move over 0.5 Å, by 0.18 (15%). At the same structures, 16 r²SCAN levels differed in VASP by 0.04 eV, and 40 formation energies by 0.07 (root mean squares; 3 and 5% of the gap). From each method's conduction edge, 29 levels lay on average 0.57 eV higher in r²SCAN than in the RPA with G₀W₀'s edge, and 0.40 higher in HSE06 (19 and 14% of G₀W₀'s gap). DD-PBE0's and HISS's differed from the RPA's by 2 and 5% of it (root mean squares), though their gaps are 17% wider. Where the ionised vacancy barely stays at its site, how far it settles depends on the search. ", "lab_check": "We found no measured thermodynamic level or formation energy of this defect in an amorphous film, so those and their trends with composition are unchecked. In crystalline ZnO, each method makes the vacancy deep, with no stable +1 charge, as is observed. Its filled level's depth there was 32% (1.0 eV) less than its absorption peak's energy in HSE06, which misses our bar of 0.8 eV, and 9 to 11% less in DD-PBE0 and HISS. With no bar set, 53 neutral vacancies' filled levels in amorphous InGaZnO₄ were compared with the mean optical depths of states in two sorts of transistor, which were put down to vacancies only by comparison with DFT. On average HSE06's were 17 and 31% too shallow, DD-PBE0's 36 and 13% too deep, and HISS's within 15%. HSE06's gap of amorphous InGaZnO₄ is 21% under measured ones, and DD-PBE0's and HISS's are 8 to 9% over.", "cell": {"atoms": "Ga24 Zn48 O84", "side_Å": 12.62, "film's_density_g/cm³": 5.14}, "site": "cell 7, site 137 (Zn4), an O that was chosen at random, apart from its cell's others", "that_O_in_the_perfect_film": {"its_metals_(and_how_many_O_each_has)": "Zn at 1.92 Å (3 O), Zn at 1.98 Å (4 O), Zn at 1.99 Å (4 O), Zn at 2.04 Å (4 O)", "Bader_charge_e": -1.27, "electron's_potential_energy_over_the_mean_at_O_eV": -0.35, "atoms_within_3.5_Å_xyz": "O 0.00 0.00 0.00; Zn -1.68 0.39 -0.84; Zn -0.49 -1.53 1.16; Zn 0.57 1.12 1.54; Zn 1.68 0.14 -1.15; O 0.28 -0.53 2.79; O 1.28 -1.55 -2.14; O -0.30 2.76 1.12; O -0.71 -2.94 -0.36; O 3.15 0.22 0.12; O -2.83 -0.99 -1.46; Ga 1.01 -3.08 -1.10; Zn -1.06 3.21 -0.58; O -2.49 2.03 -1.23"}, "cell's_gap_eV": {"r²SCAN": 1.58, "HSE06": 2.79, "DD-PBE0": 4.0, "HISS": 3.7, "HSE06, relaxed": 2.82}, "calculated_static_permittivity_in_the_correction": 10.6, "charges": [{"charge": "+2", "starting_structures": "25, of which 6 went to another place or bonding", "has_settled_at_another_O_site": {"its_metals_(and_how_many_O_each_has)": "Zn at 1.90 Å (4 O), Zn at 1.92 Å (4 O), Zn at 1.93 Å (4 O)", "Bader_charge_e": -1.27, "electron's_potential_energy_over_the_mean_at_O_eV": 0.88}, "from_the_chosen_site_Å": 3.0, "film's_change": {"furthest_move": "O by 2.94 Å", "move_over_0.5_Å": "14 O, 6 Zn and 3 Ga", "bonds_broken": "1 Ga–O and 6 Zn–O", "bonds_made": "2 Ga–O and 9 Zn–O"}, "atoms_within_3.5_Å_xyz": "O -1.37 1.42 -0.41; Zn -0.84 0.47 -1.92; Zn -0.49 2.39 1.06; Zn 1.53 -2.19 0.57; O 1.26 -1.31 2.19; O 1.52 1.85 1.62; O 2.80 0.57 -0.64; O 0.13 -2.81 -0.82; Ga 1.44 0.41 2.81; Zn -1.61 -2.42 -1.54; Ga -3.06 1.19 0.40; O -1.98 -1.65 2.10; Zn 2.10 0.69 -2.50; O -2.17 -0.80 -2.44; O -2.23 1.54 2.08; O 0.39 0.37 -3.42", "formation_energy_eV": {"r²SCAN": 3.15, "HSE06": 3.48, "DD-PBE0": 4.54, "HISS": 4.44, "HSE06, relaxed": 3.52}, "of_which_the_images'_correction_in_r²SCAN_eV": 0.44, "formation_energy_at_the_chosen_site,_before_it_settles_eV": {"r²SCAN": 3.8, "HSE06": 4.15, "DD-PBE0": 5.21, "HISS": 5.17, "HSE06, relaxed": 4.16}}, {"charge": "+1", "starting_structures": "6, of which 4 gave electrons to the conduction band", "trapped_electrons": {"of_the_highest_filled_level": "Zn with 4 O has 15% (and gains 0.23 e), Zn with 3 O has 15% (and gains 0.23 e), Zn with 3 O has 4% (and gains 0.08 e)", "closest_of_those_metals": "Zn–Zn at 2.78 Å, against 2.88 in the perfect film"}, "film's_change": {"furthest_move": "O by 1.17 Å", "move_over_0.5_Å": "1 O and 2 Zn", "bonds_made": "3 Zn–O"}, "trapped_electrons'_Kohn–Sham_level_eV": {"r²SCAN": -0.44, "HSE06": -0.94, "DD-PBE0": -1.93, "HISS": -1.32, "HSE06, relaxed": -1.1}, "formation_energy_eV": {"r²SCAN": 4.45, "HSE06": 4.63, "DD-PBE0": 5.25, "HISS": 5.49, "HSE06, relaxed": 4.64}, "of_which_the_images'_correction_in_r²SCAN_eV": 0.14}, {"charge": "0", "starting_structures": "35, of which 3 gave electrons to the conduction band", "trapped_electrons": {"of_the_highest_filled_level": "Zn with 3 O has 20% (and gains 0.58 e), Zn with 4 O has 15% (and gains 0.35 e), Zn with 4 O has 6% (and gains 0.09 e)", "closest_of_those_metals": "Zn–Zn at 2.46 Å, against 3.02 in the perfect film"}, "film's_change": {"furthest_move": "Zn by 1.09 Å", "move_over_0.5_Å": "5 Zn and 5 O", "bonds_broken": "3 Zn–O", "bonds_made": "1 Ga–O and 6 Zn–O"}, "trapped_electrons'_Kohn–Sham_level_eV": {"r²SCAN": -0.3, "HSE06": -0.84, "DD-PBE0": -1.83, "HISS": -1.22, "HSE06, relaxed": -1.36}, "formation_energy_eV": {"r²SCAN": 3.91, "HSE06": 3.74, "DD-PBE0": 3.84, "HISS": 4.2, "HSE06, relaxed": 3.7}, "a_lower_form_one_hop_away": {"hop": "the vacancy moves", "formation_energy_eV": {"r²SCAN": 3.83, "HSE06": 3.9, "DD-PBE0": 4.13, "HISS": 4.59, "HSE06, relaxed": 3.84}}}], "level_(+2/0)_from_the_conduction_edge_eV": {"r²SCAN": 0.38, "HSE06": 0.13, "DD-PBE0": -0.35, "HISS": -0.12, "HSE06, relaxed": 0.09}, "that_level_with_the_lower_forms_one_hop_away_eV": {"r²SCAN": 0.34, "HSE06": 0.21, "DD-PBE0": -0.2, "HISS": 0.08, "HSE06, relaxed": 0.16}, "stable_charge_at_the_conduction_edge,_before_any_hop": {"r²SCAN": "+2", "HSE06": "+2", "DD-PBE0": "0", "HISS": "0", "HSE06, relaxed": "+2"}, "those_methods_agree_on_it": false, "levels_with_every_charge_at_the_chosen_site_eV": {"(+2/0)": {"r²SCAN": 0.06, "HSE06": -0.21, "DD-PBE0": -0.69, "HISS": -0.49, "HSE06, relaxed": -0.23}, "(+2/+1)": {"r²SCAN": 0.65, "HSE06": 0.48, "DD-PBE0": 0.04, "HISS": 0.32, "HSE06, relaxed": 0.49}, "(+1/0)": {"r²SCAN": -0.53, "HSE06": -0.89, "DD-PBE0": -1.41, "HISS": -1.3, "HSE06, relaxed": -0.95}}, "correlation_energy_U_there,_the_second_electron's_level_less_the_first's_eV": {"r²SCAN": -1.18, "HSE06": -1.37, "DD-PBE0": -1.45, "HISS": -1.62, "HSE06, relaxed": -1.43}, "notes": ["At charge +2, the film doesn't go back once the defect is undone, but in r²SCAN stays 0.19 eV over where it began.", "At charge +1, in r²SCAN, the highest filled level lies over the conduction edge or within 0.6 eV of it, so in a larger cell the band may take its electrons.", "In HISS, the other charge is the stable one after that hop."], "note_on_the_runs": "A run of rough relaxations has up to four, with the time of all and the steps of the longest.", "run_times": ["rough r²SCAN relaxations of a search, in our DFT code, 50 runs (155 to 156 atoms): 70 to 2,426 s each on 4 vCPUs (AMD EPYC, Intel Xeon).", "relaxations with a learned potential, and not DFT, 2 runs (155 atoms): 4 to 5 s each on one shared H100.", "r²SCAN relaxation and single point, in our DFT code, 5 runs (155 to 156 atoms): 142 to 228 s each on 8 vCPUs (AMD EPYC, Intel Xeon).", "single points in HSE06, DD-PBE0, HISS, with the search for lower states, in our DFT code, 4 runs (155 atoms): 38 to 170 s each on one H100.", "HSE06 relaxation and single point, in our DFT code, 4 runs (155 atoms): 20 to 60 s each on one H100.", "the molecule O₂ in each method, in our DFT code (2 atoms): 43 s on one H200.", "r²SCAN force constants by finite differences, in our DFT code (156 atoms): 137 s on 8 vCPUs (AMD EPYC).", "rough r²SCAN relaxations of a search, in our DFT code (156 atoms): 7 s on one H200.", "r²SCAN relaxation and single point, in our DFT code (156 atoms): 10 s on one H200.", "single points in HSE06, DD-PBE0, HISS, with the search for lower states, in our DFT code (156 atoms): 34 s on one H200.", "HSE06 relaxation and single point, in our DFT code (156 atoms): 20 s on one H200.", "single points in r²SCAN, HSE06, DD-PBE0, HISS, with the search for lower states, in our DFT code (156 atoms): 102 s on one H200.", "single points in HSE06, with the search for lower states, in our DFT code (156 atoms): 30 s on one H200."]}